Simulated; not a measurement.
{"formula": "Zr2RhPd5", "space_group": "Pbam", "property": "optical response and colour of a metal", "method": {"name": "r²SCAN", "program": "dft", "known_error": "In our tests on 21 metals, its reflectance near 633 nm missed the measured one by 4 percentage points in the median, but by 19 to 28 in copper, TiN and AuAl₂, and in an earlier test by 38 in VN."}, "notes": ["The spectrum is that of independent particles, without local fields or spin–orbit coupling. The free electrons' damping isn't calculated, but taken as 0.1 eV. The transitions between bands are smeared by 0.1 eV, and their lifetimes, which would smooth peaks and dips, are left out.", "A reflectance is a flat surface's at normal incidence, and the colour is that of its mirror reflection in daylight. They and ε are means over polarisations. The film is free-standing and has that mean ε, and the sunlight is AM1.5G. The sphere is far smaller than the wavelength, and a value for a range is a mean over photon energy.", "The lowest plasmon is taken as the first energy at which ε₁ rises through zero with an ε₂ under 2, or under 5 if that zero is sharp. The strongest peak of energy loss can lie far higher. Over 8 eV ε₁ often grazes zero, so the plasmon can be many eV wide, and another zero could have counted. Its energy hasn't been tested against measurement."], "structure": {"cell": {"a": 5.666, "b": 11.325, "c": 3.95}, "sites": [["Zr", "4g", 0.2351, 0.1201, 0], ["Rh", "2b", 0, 0, 0.5], ["Pd", "2d", 0, 0.5, 0.5], ["Pd", "4g", 0.2423, 0.3734, 0], ["Pd", "4h", 0.0114, 0.7496, 0.5]], "relaxed_in": "r²SCAN", "starting_structure": "a calculated one from the Alexandria database"}, "values": {"unscreened_plasma_energy_of_free_electrons_eV": 3.75, "least_unscreened_plasma_energy_over_polarisations_eV": 3.63, "polarisation_of_plasmon_and_onset": "none, as they are those of the mean ε", "lowest_plasmon_eV": 9.38, "interband_onset_eV": null, "reflectance_percent": {"450 nm": 64, "550 nm": 61, "633 nm": 60, "650 nm": 60}, "permittivity_at_633_nm": {"ε1": 28, "ε2": 40}, "interband_ε2": {"0.5 eV": 8.4, "0.75 eV": 6.5, "1 eV": 4.2, "1.25 eV": 5.5, "1.5 eV": 15, "2 eV": 41, "3 eV": 23, "5 eV": 8.8}, "colour_CIELAB": {"L*": 83, "a*": -1, "b*": -2, "C*": 2}, "sunlight_absorbed_by_an_opaque_piece_percent": 45, "daylight_through_a_10_nm_film_percent": 9, "width_of_hyperbolic_range_eV": 0.0, "absorption_of_a_small_sphere_in_water_um2_per_um3": {"400 to 700 nm": 7.1, "700 to 1350 nm": 1.5}, "mean_interband_ε2_from_800_to_2500_nm": 7.2}, "ground_state": {"method": "r²SCAN", "program": "dft", "energy_above_hull_meV_per_atom": 0, "magnetic_order": "none"}, "notes_on_the_results": {"notes": ["The free electrons' plasma energy is 3.75 eV (3.9 along a, 3.6 along b and 3.7 along c). The mean ε₁ first rises through zero at 0.74 eV, but with an ε₂ of 9.9 that is too damped to count as a plasmon. The lowest zero that is sharp, or has little loss, is the plasmon at 9.38 eV.", "Up to 8 eV, the mean ε₂ of the transitions between bands has a local peak of 42 at 2.3 eV. It is already over 1 at 0.3 eV, the lowest energy that is looked at, so no onset is given. A clear window, in which it stays under 1 just above the plasmon, is looked for only where the plasmon lies under 5 eV.", "Between 0.5 and 5 eV, a small sphere of it in water absorbs with its most prominent peak at 0.71 eV, where its cross-section for each volume is 7.5 μm² per μm³ and ε is −2.0 + 9.0i for the polarisation that absorbs most. By 5 eV that cross-section has risen further, to 52. The sphere's plasmon needs ε₁ near −3.5 and a small ε₂.", "From 2.50 eV to 2.60 eV, ε₁ is negative for one polarisation and positive for another. But to count as hyperbolic it has to be larger in size than ε₂ in both, and no such range is 0.05 eV wide. Within that stretch it comes nearest at 2.56 eV, where ε is −2.0 + 37i along a, −1.5 + 39i along b and 2.3 + 41i along c."]}, "run_times": {"this_property": ["r²SCAN single point with independent-particle optics (16 atoms, 240 k-points, 120-point k-mesh for the optics, 289 bands, k·p interpolation between the k-points): 13 min on 4 vCPUs (Intel Xeon)."]}}